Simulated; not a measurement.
{"material": "amorphous Si₆₂Ba₃₈ oxide", "family": "silicate glasses and oxynitrides", "design": {"base": "Si", "second": "Ba", "second_percent": 38, "third": null, "third_percent": 0, "fourth": null, "fourth_percent": 0, "nitrogen": 0}, "nominal_atomic_percent": {"Ba": 14.5, "O": 61.83, "Si": 23.66}, "method": "One cell of this glass, which learned potentials quenched from the melt and DFT then relaxed. One cell's values scatter about the glass's. Springs kept the hot anions from pairing. So fast a quench leaves more disorder than a real glass has, and the composition may really crystallise or unmix. VASP then calculated the cells in r²SCAN+rVV10 at one k-point, without spin. A cell counts as relaxed if no force is over 0.15 eV/Å. A learned potential proposes how the ions follow a strain or a field, and directions in which it slides are pinned. That can leave one cell's modulus a fifth too high. The moduli are Voigt's averages, an upper bound. Neighbours are counted within 1.32 times the cation's usual distance to its three nearest anions, and their means are over the cations. The mean bond length averages each kind of bond's median. The formation energy is from the elements' crystals and molecules, whose runs had their own cutoff and k-meshes, with no correction. The electrons' responses are plain r²SCAN's. The spectrum is of independent electrons on a finer mesh, with the empty bands raised by HSE06's shift. Tauc's line is fitted where α is 30,000 to 200,000 per cm, and no gap is given where it ends well below the cells' lowest transitions. The index is at 633 nm, from ε∞ in a finite field, with that spectrum's dispersion.", "check_against_measurements": {"summary": "Against measurements on dense films and bulk glasses of oxides and oxynitrides, this method's mean error, and its root-mean-square error in a change, were: density 1% low and 5% (45 cases); Young's modulus 18% low and 21% (29 cases); index 1% high and 3% (34 cases); dielectric constant κ 3% low and 37% (76 cases); Tauc gap 13% low and 23% (31 cases, and 1 with no value). Over amorphous materials of all sorts, they were 1% high and 2% for 50 bond lengths, and 1% high and 13% for 53 coordination numbers. No formation energy or thermal conductivity was compared.", "properties": {"density": {"bar": "met", "least_change_taken_as_resolved": "12%"}, "Young's modulus": {"bar": "missed, with an error in a change of 21% (23% among films), against a bar of 11% and 64% for predicting no change", "least_change_taken_as_resolved": "26%"}, "refractive index": {"bar": "missed, with an error in a change of 4.1% among films, against a bar of 3.5% and 19% for predicting no change", "least_change_taken_as_resolved": "7%"}, "dielectric constant κ": {"bar": "missed, with an error in a change of 37% (45% among films), against a bar of 15% and 90% for predicting no change", "least_change_taken_as_resolved": "57%"}, "Tauc gap": {"bar": "missed, with an error in a change of 23%, against a bar of 9% and 39% for predicting no change", "least_change_taken_as_resolved": "26%"}, "mean bond length": {"bar": "missed, with an error in a change of 2.7% among films, against a bar of 2% and 22% for predicting no change", "least_change_taken_as_resolved": "4%"}, "mean coordination number": {"bar": "missed, with an error in a change of 13% (15% among films), against a bar of 10% and 69% for predicting no change", "least_change_taken_as_resolved": "17%"}}}, "atoms_in_the_cell": {"Ba": 15, "O": 63, "Si": 24}, "density_g_per_cm3": 3.667, "youngs_modulus_gpa": 53.952, "mean_coordination": 5.256, "mean_bond_length_angstrom": 2.246, "formation_energy_ev_per_atom": -3.138, "static_dielectric_constant": 7.771, "refractive_index": 1.613, "tauc_gap_ev": 6.086, "bulk_modulus_gpa": 39.539, "shear_modulus_gpa": 21.198, "electronic_dielectric_constant": 2.56, "hse06_gap_between_levels_at_gamma_ev": 5.359, "failures": [], "structure_from_the_learned_potential": {"cubic_cell_side_angstrom": 11.992, "positions_angstrom": {"Ba": [[6.805, 1.869, 7.657], [3.752, 10.898, 4.317], [3.448, 3.657, 7.832], [2.661, 9.678, 11.847], [11.635, 5.837, 2.773], [11.709, 10.434, 4.681], [6.925, 10.684, 1.626], [0.406, 9.906, 8.66], [3.59, 5.452, 1.778], [8.524, 6.03, 0.763], [6.674, 4.679, 4.712], [3.415, 1.505, 11.736], [7.032, 9.384, 6.453], [1.971, 6.091, 10.287], [7.535, 6.029, 8.148]], "O": [[5.258, 5.862, 6.657], [10.243, 6.121, 6.451], [5.335, 9.064, 3.009], [0.581, 3.235, 3.449], [5.026, 11.114, 11.665], [7.725, 7.129, 5.435], [10.94, 4.04, 7.749], [1.031, 1.593, 1.455], [10.099, 7.891, 4.493], [5.985, 2.752, 11.351], [8.13, 8.704, 8.609], [8.908, 5.783, 3.374], [7.315, 10.097, 10.824], [1.484, 0.162, 3.785], [3.083, 6.224, 8.105], [10.308, 0.776, 0.624], [10.788, 1.373, 4.307], [4.068, 7.326, 11.623], [3.122, 6.961, 5.553], [7.774, 1.163, 0.369], [5.946, 5.435, 11.596], [8.839, 5.026, 10.327], [9.145, 8.251, 11.055], [0.109, 11.673, 6.787], [1.227, 3.919, 9.124], [11.88, 1.697, 8.407], [1.88, 9.127, 4.649], [8.53, 4.086, 6.644], [3.793, 4.126, 10.81], [0.15, 11.144, 1.743], [6.367, 7.759, 0.914], [2.397, 11.839, 9.841], [0.445, 6.92, 5.19], [4.541, 8.401, 7.326], [9.695, 11.538, 2.799], [6.618, 7.599, 10.387], [8.33, 2.383, 10.068], [10.737, 3.899, 5.096], [8.26, 0.653, 4.726], [1.061, 4.356, 1.163], [11.842, 8.937, 11.025], [11.188, 8.678, 6.771], [5.334, 10.15, 9.134], [0.623, 2.266, 5.939], [3.071, 3.025, 2.218], [6.162, 11.699, 5.93], [7.795, 8.14, 3.008], [3.427, 10.845, 7.6], [6.66, 0.435, 10.056], [10.878, 3.236, 10.213], [8.951, 2.062, 2.544], [2.003, 6.873, 3.137], [5.902, 4.146, 9.119], [6.002, 0.234, 3.312], [4.424, 1.25, 8.732], [9.333, 3.304, 0.279], [2.753, 11.572, 1.52], [6.172, 2.225, 5.205], [10.673, 7.453, 0.975], [2.268, 1.146, 7.427], [9.997, 10.069, 0.661], [5.76, 6.292, 2.955], [2.831, 8.919, 9.351]], "Si": [[1.485, 3.078, 2.04], [1.434, 0.17, 2.202], [7.858, 8.701, 10.159], [7.144, 1.692, 10.953], [3.177, 0.268, 8.495], [6.185, 7.78, 2.613], [10.593, 11.36, 1.395], [5.967, 10.947, 10.405], [3.959, 9.511, 8.408], [9.387, 0.946, 3.649], [11.719, 2.67, 4.683], [9.37, 3.582, 10.604], [1.921, 7.529, 4.603], [9.146, 1.853, 0.956], [3.994, 6.819, 6.928], [10.065, 4.49, 6.478], [8.631, 7.183, 4.115], [5.38, 4.168, 10.627], [5.63, 7.079, 11.589], [0.672, 1.117, 7.105], [10.542, 8.643, 11.909], [11.015, 7.42, 5.84], [11.805, 3.255, 8.872], [6.538, 0.731, 4.729]]}}, "structure_relaxed_by_dft": {"cubic_cell_side_angstrom": 11.921, "positions_angstrom": {"Ba": [[6.854, 1.884, 7.632], [3.699, 10.904, 4.332], [3.481, 3.586, 7.672], [2.581, 9.605, 11.786], [11.566, 5.768, 2.741], [11.615, 10.336, 4.611], [6.871, 10.629, 1.632], [0.344, 9.884, 8.639], [3.591, 5.384, 1.698], [8.452, 6.029, 0.75], [6.661, 4.623, 4.66], [3.364, 1.5, 11.622], [6.86, 9.279, 6.355], [1.92, 6.04, 10.158], [7.508, 6.011, 8.094]], "O": [[5.239, 5.783, 6.592], [10.231, 6.073, 6.454], [5.34, 9.028, 3.12], [0.609, 3.215, 3.419], [4.979, 11.086, 11.631], [7.714, 7.056, 5.405], [10.89, 3.955, 7.719], [0.992, 1.574, 1.423], [10.091, 7.803, 4.449], [5.938, 2.761, 11.306], [8.068, 8.708, 8.521], [8.869, 5.707, 3.34], [7.271, 10.057, 10.779], [1.442, 0.216, 3.792], [2.997, 6.123, 7.951], [10.25, 0.815, 0.643], [10.735, 1.364, 4.313], [4.019, 7.3, 11.504], [3.175, 6.94, 5.421], [7.716, 1.197, 0.412], [5.907, 5.423, 11.537], [8.849, 5.038, 10.238], [9.119, 8.221, 10.959], [0.114, 11.577, 6.691], [1.282, 3.806, 9.04], [11.81, 1.606, 8.364], [1.871, 9.085, 4.543], [8.491, 4.035, 6.609], [3.748, 4.128, 10.757], [0.111, 11.077, 1.779], [6.276, 7.773, 0.923], [2.362, 11.713, 9.767], [0.503, 6.844, 5.147], [4.507, 8.294, 7.306], [9.569, 11.513, 2.809], [6.603, 7.562, 10.328], [8.296, 2.39, 10.036], [10.706, 3.891, 5.061], [8.18, 0.785, 4.766], [1.066, 4.325, 1.113], [11.797, 8.93, 11.024], [11.18, 8.617, 6.724], [5.257, 10.045, 9.136], [0.659, 2.27, 5.922], [3.068, 2.966, 2.173], [6.131, 11.642, 5.949], [7.778, 8.072, 2.975], [3.42, 10.737, 7.536], [6.628, 0.442, 10.005], [10.855, 3.179, 10.182], [8.914, 2.131, 2.568], [1.996, 6.836, 3.03], [5.873, 4.125, 9.061], [5.959, 0.262, 3.324], [4.414, 1.206, 8.716], [9.291, 3.343, 0.296], [2.728, 11.491, 1.543], [6.002, 2.238, 5.251], [10.589, 7.446, 1.022], [2.282, 1.095, 7.359], [9.886, 10.045, 0.667], [5.722, 6.243, 2.932], [2.744, 8.81, 9.28]], "Si": [[1.481, 3.048, 1.995], [1.406, 0.173, 2.206], [7.823, 8.682, 10.08], [7.095, 1.701, 10.91], [3.175, 0.224, 8.44], [6.146, 7.743, 2.631], [10.49, 11.322, 1.414], [5.912, 10.894, 10.363], [3.906, 9.403, 8.376], [9.309, 0.997, 3.672], [11.685, 2.654, 4.658], [9.352, 3.586, 10.547], [1.942, 7.486, 4.503], [9.092, 1.897, 0.979], [3.966, 6.738, 6.834], [10.031, 4.445, 6.456], [8.612, 7.114, 4.079], [5.334, 4.161, 10.566], [5.585, 7.068, 11.515], [0.688, 1.079, 7.043], [10.472, 8.623, 11.87], [11.006, 7.349, 5.804], [11.77, 3.17, 8.831], [6.453, 0.768, 4.753]]}}, "run_times": ["melt and quench on the learned potential PET-MAD-S 1.6 (with VASP's single points, to correct its pressure), 6 runs (100 to 102 atoms): 4,747 to 10,444 s each on 4 vCPUs (AMD EPYC).", "r²SCAN+rVV10 relaxation in VASP, 6 runs (100 to 102 atoms): 354 to 1,730 s each on 16 vCPUs (AMD EPYC, Intel Xeon).", "r²SCAN response to a field in VASP, 4 runs (100 to 102 atoms): 818 to 1,897 s each on 16 vCPUs (AMD EPYC, Intel Xeon).", "r²SCAN+rVV10 force constants in VASP, 4 runs (100 to 102 atoms): 617 to 905 s each on 16 vCPUs (AMD EPYC).", "r²SCAN+rVV10 elastic constants in VASP, 6 runs (100 to 102 atoms): 1,150 to 1,960 s each on 16 vCPUs (AMD EPYC, Intel Xeon).", "HSE06 levels in VASP, 4 runs (100 to 102 atoms): 188 to 282 s each on 16 vCPUs (AMD EPYC, Intel Xeon).", "r²SCAN optical spectrum in VASP, 4 runs (100 to 102 atoms): 572 to 1,560 s each on 16 vCPUs (AMD EPYC, Intel Xeon)."]}